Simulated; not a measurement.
{"formula": "Sc6As2P3S", "space_group": "C2/m", "property": "relaxed structure and formation energy", "method": {"name": "r²SCAN", "program": "dft", "known_error": "On compounds other than oxides and halides in our tests, it missed measured formation enthalpies by 0.06 eV per atom and volumes by 1.6% on average. Its competing phases and elements may have used any of our builds. Put on one zero, their energies agreed within 0.13 meV per atom in nine of ten, but about one magnetic run in fifty ended in another state."}, "notes": ["A learned potential took the relaxation's first steps, and DFT finished it. No distortion of lower symmetry was looked for, except any that an order of spins or orbitals brings, so the crystal may be unstable against one.", "The hull is built from a list of measured and predicted phases of these elements, in the same method. Most of those were relaxed by a learned potential and then loosely by DFT, which in a few left the potential's cell as it was.", "In our tests the cohesive energies of 22 transition metals missed by 0.4 eV per atom on average, and a compound carries its elements' errors in proportion.", "The states at the Fermi level are averaged over about 0.1 eV.", "A label such as Sc1 counts that element's sites, in the structure's order.", "The formation energy is relative to hcp Sc (ferromagnetic in r²SCAN, unlike the real metal; the moments lower that metal by about 40 meV per Sc atom), black As (not its usual form), black P (measured enthalpies usually start from red P or else from white P, which lies higher) and orthorhombic S₈.", "Our list of phases has no other structure of this formula, so none was compared."], "structure": {"cell": {"a": 16.498, "b": 3.784, "c": 7.583, "beta": 103.33}, "sites": [["Sc", "4i", 0.1648, 0, 0.0875], ["Sc", "4i", 0.1677, 0, 0.5784], ["Sc", "4i", 0.4981, 0, 0.755], ["As", "4i", 0.3343, 0, 0.1686], ["P", "2a", 0, 0, 0], ["P", "4i", 0.334, 0, 0.6657], ["S", "2c", 0, 0, 0.5]], "relaxed_in": "r²SCAN", "before_relaxation": {"source": "a calculated one from the Alexandria database", "space_group": "C2/m", "cell": {"a": 16.497, "b": 3.785, "c": 7.587, "beta": 103.3}, "sites": [["Sc", "4i", 0.1644, 0, 0.0881], ["Sc", "4i", 0.1673, 0, 0.5772], ["Sc", "4i", 0.4977, 0, 0.7544], ["As", "4i", 0.3341, 0, 0.1683], ["P", "2a", 0, 0, 0], ["P", "4i", 0.3337, 0, 0.6659], ["S", "2c", 0, 0, 0.5]]}}, "values": {"formation_energy_eV_per_atom": -1.764, "energy_above_hull_meV_per_atom": 6, "cohesive_energy_eV_per_atom": 5.35, "band_gap_eV": 0.0, "states_at_fermi_level_per_eV_per_atom": 0.17, "unenhanced_sommerfeld_coefficient_mJ_per_K2_per_mol_of_atoms": 0.4, "density_g_per_cm3": 3.93, "volume_Å3_per_atom": 19.19, "magnetic_order": "none", "dimensions_of_bonding": 3, "is_polar": false, "nearest_neighbours_Å": {"Sc–P": 2.63, "Sc–As": 2.69, "Sc–S": 2.69}, "neighbours": {"Sc1": "3 P (1 at 2.65 and 2 at 2.66 Å) and 3 As (2 at 2.71 and 1 at 2.72 Å) [ScP₃As₃ octahedron]", "Sc2": "3 P (2 at 2.64 and 1 at 2.67 Å), 1 S at 2.69 Å and 2 As at 2.70 Å [ScP₃SAs₂ octahedron]", "Sc3": "3 P (1 at 2.63 and 2 at 2.65 Å), 1 As at 2.69 Å and 2 S at 2.71 Å [ScP₃AsS₂ octahedron]", "As": "6 Sc at 2.69 to 2.72 Å", "P1 and P2": "6 Sc at 2.63 to 2.67 Å", "S": "6 Sc (2 at 2.69 and 4 at 2.71 Å)"}, "shortest_distances_of_other_pairs_Å": {"Sc–Sc": 3.7}, "lowest_mixture_of_other_formulas": [{"formula": "Sc5P4S", "space_group": "I4/m", "share_of_atoms": 0.625, "formation_energy_eV_per_atom": -1.831, "structure_is_from": "Alexandria"}, {"formula": "Sc6As5S", "space_group": "C2/m", "share_of_atoms": 0.25, "formation_energy_eV_per_atom": -1.706, "structure_is_from": "Alexandria"}, {"formula": "ScAs", "space_group": "Fm-3m", "share_of_atoms": 0.125, "formation_energy_eV_per_atom": -1.593, "structure_is_from": "the Materials Project"}], "energy_above_that_mixture_meV_per_atom": 6}, "notes_on_the_results": {"notes": ["Through its 3 As and 3 P, Sc1 shares edges with 12 Sc, and corners with 6 Sc (Sc–P/As–Sc 179 to 180°). Through its 2 As, 3 P and 1 S, Sc2 shares edges with 12 Sc, and corners with 6 Sc (Sc–P/S/As–Sc 179 to 180°). Through its 1 As, 3 P and 2 S, Sc3 shares edges with 12 Sc, and corners with 6 Sc (Sc–P/As/S–Sc 179 to 180°).", "No lower state came from starting with parallel spins."]}, "run_times": {"relaxation_and_ground_state": ["The learned potential PET-MAD, first guess at the structure, which DFT may not use (12 atoms): 11 s on 4 vCPUs (Intel Xeon).", "r²SCAN single point, 2 runs (12 atoms): 13 s (36 k-points, spin-polarised) and 13 s (135 k-points, light settings) on 4 vCPUs (AMD EPYC).", "r²SCAN single point, 3 runs (12 atoms): from 6 s (135 k-points, spin-polarised, light settings) to 15 s (450 k-points) on 16 vCPUs (AMD EPYC), summing to 29 s.", "r²SCAN relaxation (12 atoms, 200 k-points, 5 steps): 13 s on 16 vCPUs (AMD EPYC).", "r²SCAN single point with band energies (12 atoms, 240 k-points, bands at 282 k-points): 18 s on 16 vCPUs (AMD EPYC).", "Together these used 18 vCPU-minutes."]}}